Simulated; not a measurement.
{"formula": "SrCa3Au", "space_group": "Cm", "property": "electric field gradients and quadrupole couplings", "method": {"name": "r²SCAN", "program": "dft", "known_error": "These runs use the DFT code's usual PAW data, as the ground state did."}, "notes": ["The gradients are for atoms at rest. Vzz is the tensor's principal value of largest size. A coupling is the size of eQVzz/h, for the isotope's tabulated quadrupole moment Q (Stone, IAEA, INDC(NDS)-0833, 2021). A site's number counts its element's sites in the structure's order.", "Spin–orbit coupling is left out, which can move the gradients at and beside Au. In our tests it moved some heavy elements' by next to nothing, and Bi's in Bi₂Se₃ by over half.", "The gradients are those of the magnetic state, whose order, uneven filling of the orbitals or slight distortion can give a site a gradient or an asymmetry that the structure's symmetry forbids. Where it makes a site's atoms differ, the largest is given. An NQR line leaves out the hyperfine field of that order, which would split it."], "caution": "Some of these results are doubtful; see the notes after them.", "structure": {"cell": {"a": 13.632, "b": 4.18, "c": 14.139, "beta": 112.7}, "sites": [["Sr", "2a", 0, 0, 0], ["Sr", "2a", 0.124, 0, 0.2881], ["Ca", "2a", 0.1318, 0, 0.6224], ["Ca", "2a", 0.2457, 0, 0.8949], ["Ca", "2a", 0.4427, 0, 0.3823], ["Ca", "2a", 0.4644, 0, 0.7561], ["Ca", "2a", 0.7874, 0, 0.1413], ["Ca", "2a", 0.808, 0, 0.5335], ["Au", "2a", 0.4455, 0, 0.1485], ["Au", "2a", 0.7989, 0, 0.7568]], "relaxed_in": "r²SCAN", "starting_structure": "a calculated one from the Alexandria database"}, "values": {"sites": {"Sr1": {"Vzz_1e21_V_per_m2": 1.07, "asymmetry": 0.21, "isotope": "87Sr", "quadrupole_coupling_size_MHz": 7.9, "highest_NQR_line_MHz": 1.31}, "Sr2": {"Vzz_1e21_V_per_m2": 3.09, "asymmetry": 0.31, "isotope": "87Sr", "quadrupole_coupling_size_MHz": 22.8, "highest_NQR_line_MHz": 3.77}, "Ca1": {"Vzz_1e21_V_per_m2": 1.35, "asymmetry": 0.3, "isotope": "43Ca", "quadrupole_coupling_size_MHz": 1.33, "highest_NQR_line_MHz": 0.283}, "Ca2": {"Vzz_1e21_V_per_m2": 1.03, "asymmetry": 0.37, "isotope": "43Ca", "quadrupole_coupling_size_MHz": 1.02, "highest_NQR_line_MHz": 0.215}, "Ca3": {"Vzz_1e21_V_per_m2": -0.99, "asymmetry": 0.63, "isotope": "43Ca", "quadrupole_coupling_size_MHz": 0.977, "highest_NQR_line_MHz": 0.201}, "Ca4": {"Vzz_1e21_V_per_m2": 2.4, "asymmetry": 0.16, "isotope": "43Ca", "quadrupole_coupling_size_MHz": 2.37, "highest_NQR_line_MHz": 0.506}, "Ca5": {"Vzz_1e21_V_per_m2": 1.59, "asymmetry": 0.81, "isotope": "43Ca", "quadrupole_coupling_size_MHz": 1.57, "highest_NQR_line_MHz": 0.313}, "Ca6": {"Vzz_1e21_V_per_m2": -1.02, "asymmetry": 0.5, "isotope": "43Ca", "quadrupole_coupling_size_MHz": 1.01, "highest_NQR_line_MHz": 0.211}, "Au1": {"Vzz_1e21_V_per_m2": -12.1, "asymmetry": 0.97, "Vzz_axis": "at 87° to its shortest bond (to Ca)", "isotope": "197Au", "quadrupole_coupling_size_MHz": 160, "highest_NQR_line_MHz": 91.3}, "Au2": {"Vzz_1e21_V_per_m2": 5.53, "asymmetry": 0.18, "Vzz_axis": "along b", "isotope": "197Au", "quadrupole_coupling_size_MHz": 73.1, "highest_NQR_line_MHz": 36.7}}}, "ground_state": {"method": "r²SCAN", "program": "dft", "energy_above_hull_meV_per_atom": 33, "magnetic_order": "ferromagnetic", "kind_of_order_is_decided_in_this_method": false}, "notes_on_the_results": {"notes": ["The gradient at Au1 and Au2 is less sure than the known error says. Those of linear gold(I) were 11 to 38% too small, and those of square-planar gold(III) up to 1.9 mm/s off, most of all where the measured one is near zero.", "At Sr1, Sr2, Ca1, Ca2, Ca3, Ca4, Ca5 and Ca6, a coarser mesh of k-points may change the gradient by up to a quarter, or by 0.04 × 10²¹ V/m² where it is small.", "Where the asymmetry is near 1, Vzz's sign and axis say little.", "The remaining notes are on the crystal's structure and ground state.", "DFT often gives a metal weak moments that the real one lacks, so this one's may not be real."]}, "run_times": {"this_property": ["r²SCAN single point with electric field gradients (10 atoms, 1,152 k-points, spin-polarised): 11 min on 16 vCPUs (Intel Xeon).", "r²SCAN single point with electric field gradients on a coarser k-mesh as a check (10 atoms, 480 k-points, spin-polarised): 7.2 min on 16 vCPUs (Intel Xeon).", "Together these used 4.9 vCPU-hours."]}}